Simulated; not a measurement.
{"formula": "MnFe2Ge3", "space_group": "Cmmm", "property": "magnetocrystalline anisotropy and orbital moments", "method": {"name": "r²SCAN with spin–orbit coupling, in the projected form, by second variation, summed by tetrahedra, without the spins' canting", "program": "dft", "known_error": "On 20 ferromagnetic metals in our tests, given their measured structures and orders, it had the measured easy direction for 16 and the anisotropy constant within a factor of two for 10, but another order can reverse its sign. r²SCAN has no unique form for spins that can tilt. On 60 random magnets with small cells, in the DFT code but with smearing, older PAW data and coarser k-meshes, the spin–orbit part in its multicollinear form, which we trust less, differed from the projected form's by a median of 21%, and had the other sign for 6."}, "notes": ["The anisotropy is for 0 K, and includes the dipolar energy. We haven't tested the orbital moments against measurements.", "An element's sites are numbered as they come in the structure.", "The remaining notes are on the crystal's structure and ground state.", "r²SCAN puts the magnetic metals Cr, Fe and Co too low in energy beside many of their compounds, so one that has been made can seem unstable, most of all where that element is among its competing phases.", "r²SCAN can give a metal moments that are too large, or that the real one lacks, and can choose the wrong order."], "structure": {"cell": {"a": 4.949, "b": 8.704, "c": 4.101}, "sites": [["Mn", "2a", 0, 0, 0], ["Fe", "4e", 0.25, 0.25, 0], ["Ge", "2b", 0.5, 0, 0], ["Ge", "4j", 0, 0.1671, 0.5]], "relaxed_in": "r²SCAN", "starting_structure": "a calculated one from the Open Quantum Materials Database"}, "values": {"anisotropy_constant_MJ_per_m3": 0.44, "anisotropy_energy_meV_per_magnetic_atom": 0.082, "easy_axis": "c", "hard_axis": "a", "direction_is_clear_of_the_k_point_error": true, "orbital_moments_μB": {"spins along c": {"Mn": 0.021, "Fe": 0.047}, "spins along b": {"Mn": 0.014, "Fe": 0.053}}}, "ground_state": {"method": "r²SCAN", "program": "dft", "energy_above_hull_meV_per_atom": 54, "magnetic_order": "antiferromagnetic"}, "notes_on_the_results": {"notes": ["In the calculated order, spins are parallel out to 2.50 Å, and opposed in all of the Fe–Fe pairs at 4.10 Å and in all of the Mn–Mn pairs at 4.10 Å. The real crystal's pattern can be another.", "Spin–orbit coupling is added to the collinear state by second variation. In r²SCAN the spin moments within atomic spheres are Mn ±2.50, Fe ±2.11, Ge1 ±0.18 μB. The magnetic atoms are taken to be those of Mn and Fe.", "The easiest direction is c. Spins along b cost 0.082 meV per magnetic atom more, and along a, the hardest, 0.134. The barrier between the first two is K = 0.44 MJ/m³, to within about 0.03 from the k-points and how they are summed.", "In meV per magnetic atom, the energy along b less that along c is made of +0.174 from spin–orbit coupling in second variation with smearing, +0.001 from removing the smearing and −0.092 from the dipolar fields between the atoms (without a sample's shape). Half the change in each element's spin–orbit energy is Mn +0.113, Fe +0.081, Ge −0.023. That splits what two elements cause together equally between them, and would add up to the first part if second order were exact.", "Orbital moments are means over a site's atoms, projected on orthogonalised (Löwdin) atomic orbitals, in second variation, and positive where parallel to the atom's spin.", "The dipolar part is summed over the spin density of the run without spin–orbit coupling. It leaves out each atom's field on itself, taking an atom to be all the points that lie nearest to it. With touching spheres as the atoms, it would be −0.091 meV per magnetic atom, in place of −0.092.", "In its projected form, r²SCAN sees the spin density only along the direction that is being tested, so a tilt of the spins away from that direction has no exchange field. Symmetry lets the spins cant when they lie along some of these directions. The projected form leaves out the energy of that canting, which can exceed the whole anisotropy, and reverse its sign.", "The finest k-mesh has 2,048 points. The directions' energies are summed on it by tetrahedra, which have no smearing but converge more slowly with the k-mesh. The density, the spin and orbital moments and the elements' shares have a Gaussian smearing of 0.1 eV. The PAW data and the cutoff, of 561 eV, are the defaults of the DFT code."]}, "run_times": {"this_property": ["r²SCAN single point (12 atoms, 256 k-points, spin-polarised): 18 s on 8 vCPUs (Intel Xeon).", "NumPy and SciPy, dipolar sum over the spin density: 4 s on 8 vCPUs (Intel Xeon).", "r²SCAN single point with force-theorem magnetic anisotropy, continued from the converged state (12 atoms, 256 k-points, 2,048-point k-mesh for the non-self-consistent bands, spin-polarised): 7.9 min on 8 vCPUs (Intel Xeon).", "Together these used 66 vCPU-minutes."]}}